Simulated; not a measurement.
{"formula": "Li2ThCl8", "space_group": "C2/m", "property": "orbital make-up of the electronic states", "method": {"name": "r²SCAN+rVV10, with Löwdin's projections of the states", "program": "our DFT code", "known_error": "In our tests on 61 crystals, our DFT code and VASP agreed within 0.05 eV on a centre and 1 point on a share nine times in ten, but another choice of orbitals often changes a share by 10 to 60% of itself, and typically moves a centre by 0.1 eV, or by 0.3 for an early metal's d and 0.7 for a metal's p."}, "notes": ["Our DFT code projects the states on free atoms' orbitals, made orthogonal by Löwdin's method, and our own script averages over energy, so counts and shares are approximate.", "A shell's centre is the mean energy of the middle 80% of its filled states, over all its element's atoms, and its marks are the means around their 10% and 90% points. Its count includes its share of the bonds, so a formally empty shell has one too.", "Energies are from the valence-band top, and states are counted down to −12 eV, or −17 for Th 6d and Cl 3p. A shell may have gaps between its marks, so its centre is a mean and needn't be a level. Weight in a distant band can pull a mark far out, and the centre too.", "The shares of the highest filled and the lowest empty state are means over any states that are degenerate with them. Those within 0.3 eV can differ, since a flatter band nearby can outweigh that state.", "In reality the 5f states of Th are much changed by spin–orbit coupling and by correlation, which are left out, so their figures are only a rough guide.", "The rest of the states lies in shells that aren't named, such as most elements' outer s, or in no orbital, as between the atoms. Most metals' empty p shells aren't projected on, so their neighbours' counts and shares take in part of that weight.", "The d shell of Th is wide enough to take in part of the neighbours' states, so its weight in the filled states can be too high.", "The f shell of Th is empty in the free atom, so its count is mixed in from other states, and its weight in the filled states depends much on the projection.", "These states are calculated without spin–orbit coupling, which would split Th 5f and Th 6d.", "The remaining notes are on the crystal's structure and ground state.", "The gap of a halide in r²SCAN+rVV10 is typically 25 to 35% too narrow, by our tests."], "values": {"filled_shells": {"Th 6d": {"electrons_per_atom": 2.0, "centre_eV": null, "lower_mark_eV": null, "upper_mark_eV": -1.3}, "Th 5f": {"electrons_per_atom": 0.6, "centre_eV": -0.87, "lower_mark_eV": -1.5, "upper_mark_eV": -0.4}, "Cl 3p": {"electrons_per_atom": 5.3, "centre_eV": -1.36, "lower_mark_eV": -3.5, "upper_mark_eV": -0.4}}, "shares_within_0.3_eV_of_the_valence_band_top_percent": {"Cl 3p": 97, "Th 5f": 1, "Th 6d": 1, "the rest": 1}, "shares_within_0.3_eV_of_the_conduction_band_bottom_percent": {"Cl 3p": 88, "Th 5f": 1, "Th 6d": 1, "the rest": 10}, "shares_of_the_highest_filled_state_percent": {"Cl 3p": 98, "Th 6d": 1}, "shares_of_the_lowest_empty_state_percent": {"Cl 3p": 87, "Th 6d": 2, "the rest": 11}}, "structure": {"cell": {"a": 10.534, "b": 10, "c": 6.606, "beta": 112.78}, "sites": [["Li", "4i", 0.1983, 0, 0.6716], ["Th", "2a", 0, 0, 0], ["Cl", "4i", 0.2431, 0, 0.3539], ["Cl", "4i", 0.4562, 0, 0.8346], ["Cl", "8j", 0.1015, 0.1762, 0.7958]], "relaxed_in": "r²SCAN+rVV10", "starting_structure": "a calculated one from the Alexandria database"}, "ground_state": {"method": "r²SCAN+rVV10", "program": "our DFT code", "energy_above_hull_meV_per_atom": 116, "magnetic_order": "none"}, "notes_on_the_results": {"notes": ["Part of Th 6d lies far down, among the s bands, which pull its lower mark down to −13.5 eV, and can pull its centre too, which comes out at −3.70 eV, so neither is given as a value."]}, "run_times": {"this_property": ["Our DFT code, r²SCAN+rVV10 single point with density of states (11 atoms, 4×4×4 k-mesh, 576-point k-mesh for the density of states): 27 s on 16 vCPUs (Intel Xeon)."]}}